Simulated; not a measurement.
{"material": "amorphous SiO₂/largely crystalline HfO₂ with an oxide layer of 75% Ac and 25% Eu", "family": "dipole layers between amorphous silica and largely crystalline hafnia", "design": {"dopant": "Eu", "codopant": "Ac", "share": 75}, "added_cations_1e14_per_cm2": {"Ac": 5.44, "Eu": 1.81}, "method": "Learned potentials made this structure. NEP89 quenched the two films, and PET-MAD relaxed them, and then, with every mass set to 25 u, melted the middle of the stack at 5000 K, held it at 3200 K for 4.5 ps, cooled it to 1400 K in 9 ps and then to 100 K, and relaxed it. r²SCAN in VASP at 420 eV (PAW, Γ point, dipole correction) then relaxed it for up to 12 steps, towards 0.12 eV/Å. Atoms tagged 0 stayed where the potentials put them, and those tagged 2 moved as one body. A threshold shift is the vacuum step of a blank, which is the same stack with a layer of HfO₂, less this stack's. The learned potential is poor for open 4f shells, so it melted Y in place of Eu, and only the DFT relaxation tells the two apart. There Eu is trivalent, with its 4f electrons held in the core, so their levels are left out of the gap. Our DFT code has no PAW file of Eu, Gd or Yb with 4f in the core, so VASP calculated these cells. The undoped ones are our DFT code's.", "check_against_measurements": "This method missed its check: for six elements, differences between mean shifts were 0.32 V off, where 0.25 was allowed and predicting no change gives 0.44. That supports a large change's direction, and not its size. The other quantities are unchecked. No measured shift was compared for Ac. No measured shift was compared for Eu.", "limits": "There is no silicon channel, gate metal or fixed charge, and the layer was put at the interface by hand. The potentials have no explicit long-range electrostatics. PET-MAD's energies favour large dipoles more than r²SCAN's do, so it probably exaggerates differences between layers. The slab's free faces can set its gap. The melt's height is fixed by an assumed volume for each oxide, which the added thickness mostly repeats.", "note": "This is one small glass. Its step scatters from glass to glass by 0.6 to 1.2 V, depending on the layer, so only the mean of many is a prediction. A state's shares are of its weight inside VASP's PAW spheres, and another division would give other shares.", "zero_of_the_shifts": "The blank only adds HfO₂ to HfO₂, which should shift nothing, yet its vacuum step lies 0.26 ± 0.05 V from that of the stack with no layer, for an unknown cause. So the zero of these shifts is unsure by about that much, and those from the blank were mostly more negative than the measured ones.", "threshold_shift_of_all_cells_V": {"mean": -0.591, "standard_error": 0.068, "cells": 127, "mean_from_the_stack_with_no_layer": -0.326}, "r2SCAN": {"vacuum_step_hafnia_less_silica_eV": -1.297, "slab_gap_eV": 4.264, "highest_filled_state_shares": {"O": 0.93, "Si": 0.0, "Hf": 0.05, "Eu": 0.0, "Ac": 0.02}, "lowest_empty_state_shares": {"O": 0.28, "Si": 0.03, "Hf": 0.19, "Eu": 0.09, "Ac": 0.41}, "threshold_shift_V": -0.321, "largest_force_left_eV_per_angstrom": 0.114, "dopants": {"Ac": {"effective_coordination_number": 5.52, "oxygen_bond_angstrom": 2.517, "share_of_its_oxygens_on_Si": 0.46, "share_of_its_oxygens_on_Hf": 0.58}, "Eu": {"effective_coordination_number": 5.27, "oxygen_bond_angstrom": 2.311, "share_of_its_oxygens_on_Si": 0.7, "share_of_its_oxygens_on_Hf": 0.3}}, "Si_O_Si_bridges": 41, "oxygens_on_one_Si": 14, "O_O_bonds": 0}, "structure_from_the_learned_potentials": {"cell_angstrom": [10.5, 10.5, 29.0], "elements": "O O O O Si O Si O O O O O Si O O Si Si Si O Si Si O O O Si O Si O O Si O O O Si O O O O O Si Si O O Si O O O O O Si Si O O O O O O Si Si O Si O O O Si Si O O Si O O Si O O Hf Hf O O O O O O O O O Hf Hf O Hf O Hf Hf Hf Hf O O Hf O Hf O O O O O O O O Hf Hf O Hf Hf Hf O O O Hf O O O O O O Hf O Hf O O O O O O Hf Hf O O O Hf O O O O Hf Hf Eu Ac Ac O O O O O Ac Ac O Eu O O O Ac Ac O O O", "tags": "10110000110111101011100100001110110111110001000101110100000011100101001011211212112221121211122221221211121222221122222121121111121221211112221211111111111111111111", "positions_angstrom": [[4.641, 7.476, 13.134], [8.443, 6.073, 7.609], [3.746, 2.697, 15.245], [4.92, 9.335, 11.445], [9.724, 2.888, 8.09], [2.887, 0.908, 7.794], [4.263, 3.494, 6.762], [10.034, 6.24, 5.599], [3.446, 9.087, 8.922], [0.534, 9.262, 9.998], [4.219, 4.968, 6.095], [10.223, 6.44, 10.001], [3.217, 0.187, 9.159], [2.105, 7.291, 10.175], [2.101, 4.853, 10.792], [7.697, 0.242, 5.62], [9.504, 2.13, 11.064], [8.454, 5.959, 5.975], [6.25, 0.989, 11.665], [3.511, 4.333, 15.208], [4.337, 1.866, 13.934], [3.634, 6.554, 7.957], [2.22, 6.694, 5.793], [8.301, 2.225, 12.219], [1.938, 1.7, 6.708], [7.77, 4.581, 5.385], [6.352, 8.117, 5.879], [4.83, 7.526, 5.735], [7.884, 5.406, 10.054], [5.68, 10.478, 10.591], [8.148, 5.631, 12.878], [3.028, 2.708, 6.006], [8.896, 8.741, 8.7], [9.148, 5.659, 9.048], [8.655, 2.882, 6.902], [9.194, 2.017, 9.436], [6.809, 7.369, 11.607], [5.942, 4.92, 11.77], [10.397, 3.384, 11.357], [7.076, 1.458, 12.979], [7.491, 9.409, 8.263], [9.236, 10.458, 5.176], [0.541, 7.594, 7.693], [1.03, 10.276, 11.16], [6.641, 9.567, 5.147], [3.904, 3.24, 8.354], [10.012, 4.357, 8.725], [6.774, 9.839, 9.634], [6.643, 8.289, 7.462], [3.417, 7.49, 9.28], [7.301, 5.772, 11.504], [2.191, 0.605, 10.353], [7.672, 0.173, 7.254], [0.712, 6.314, 12.454], [0.144, 10.117, 7.461], [0.609, 8.67, 5.292], [5.844, 3.1, 6.591], [0.024, 8.908, 8.542], [0.727, 7.261, 6.093], [7.322, 1.73, 5.067], [1.12, 6.188, 10.863], [9.944, 3.726, 18.41], [4.605, 7.027, 10.313], [1.306, 0.767, 5.536], [0.179, 10.134, 5.831], [5.227, 7.754, 11.634], [0.671, 2.4, 7.509], [0.593, 2.541, 14.843], [3.73, 6.478, 6.36], [7.495, 7.1, 5.333], [4.621, 0.828, 9.716], [7.357, 3.101, 5.974], [2.652, 7.886, 18.925], [4.949, 1.893, 20.253], [7.498, 7.239, 23.504], [0.981, 3.767, 19.755], [10.332, 5.476, 20.354], [8.646, 1.989, 23.932], [5.46, 5.635, 20.171], [8.972, 3.741, 22.119], [7.396, 2.108, 19.71], [5.252, 8.974, 20.209], [3.396, 5.486, 23.93], [0.999, 3.736, 21.927], [0.96, 8.989, 23.885], [0.997, 0.382, 19.858], [0.369, 3.654, 16.525], [8.648, 8.987, 23.933], [8.94, 1.905, 18.453], [6.247, 3.741, 21.92], [2.083, 8.952, 17.253], [3.535, 1.89, 18.589], [0.941, 7.082, 19.724], [7.499, 3.739, 23.506], [3.402, 8.993, 23.929], [6.206, 8.991, 23.874], [4.838, 8.991, 22.399], [4.739, 5.119, 15.903], [10.09, 8.99, 22.41], [3.401, 1.99, 23.928], [10.285, 0.754, 11.572], [3.718, 3.739, 22.111], [7.619, 0.197, 17.936], [1.256, 9.356, 15.403], [0.062, 9.003, 20.213], [3.722, 7.24, 22.119], [10.193, 1.911, 20.224], [4.838, 1.991, 22.399], [7.502, 0.238, 23.506], [0.957, 1.991, 23.887], [10.089, 1.99, 22.411], [2.251, 3.738, 23.509], [6.284, 0.262, 19.678], [8.521, 7.043, 18.84], [8.971, 7.242, 22.114], [6.201, 5.49, 23.876], [2.251, 7.239, 23.51], [6.248, 7.238, 21.918], [1.0, 7.242, 21.925], [8.642, 8.81, 16.309], [3.721, 0.242, 22.112], [6.18, 7.362, 17.902], [2.029, 4.772, 15.723], [2.256, 0.239, 23.511], [4.352, 0.284, 14.363], [6.669, 7.534, 19.897], [4.503, 3.637, 18.446], [9.228, 2.231, 16.506], [1.81, 2.966, 17.823], [0.954, 5.494, 23.878], [2.266, 2.01, 20.143], [8.644, 5.492, 23.929], [4.835, 5.489, 22.401], [6.059, 3.693, 19.712], [6.205, 1.992, 23.873], [2.322, 0.131, 18.295], [2.103, 5.37, 19.349], [7.899, 5.972, 17.25], [7.767, 9.234, 19.916], [8.974, 0.239, 22.12], [1.0, 0.238, 21.93], [6.249, 0.239, 21.92], [9.082, 9.017, 18.289], [10.085, 5.493, 22.405], [3.032, 9.075, 14.005], [6.096, 9.617, 16.263], [9.898, 0.512, 15.007], [5.934, 2.383, 13.753], [7.243, 6.532, 15.392], [9.639, 5.369, 16.157], [7.122, 4.454, 18.154], [0.367, 7.913, 17.845], [4.032, 6.067, 18.048], [4.175, 3.65, 10.561], [10.204, 0.267, 18.229], [5.769, 5.646, 13.973], [5.015, 0.492, 18.05], [3.69, 4.778, 13.652], [3.476, 2.231, 12.609], [1.394, 3.846, 12.986], [9.447, 6.94, 14.354], [3.712, 8.427, 16.187], [1.542, 9.592, 12.51], [7.613, 0.362, 14.038]]}, "structure_after_r2SCAN": {"cell_angstrom": [10.5, 10.5, 29.0], "elements": "O O O O Si O Si O O O O O Si O O Si Si Si O Si Si O O O Si O Si O O Si O O O Si O O O O O Si Si O O Si O O O O O Si Si O O O O O O Si Si O Si O O O Si Si O O Si O O Si O O Hf Hf O O O O O O O O O Hf Hf O Hf O Hf Hf Hf Hf O O Hf O Hf O O O O O O O O Hf Hf O Hf Hf Hf O O O Hf O O O O O O Hf O Hf O O O O O O Hf Hf O O O Hf O O O O Hf Hf Eu Ac Ac O O O O O Ac Ac O Eu O O O Ac Ac O O O", "tags": "10110000110111101011100100001110110111110001000101110100000011100101001011211212112221121211122221221211121222221122222121121111121221211112221211111111111111111111", "positions_angstrom": [[4.801, 7.404, 13.056], [8.443, 6.073, 7.609], [3.805, 2.706, 15.152], [4.951, 9.329, 11.439], [9.724, 2.888, 8.09], [2.887, 0.908, 7.794], [4.263, 3.494, 6.762], [10.034, 6.24, 5.599], [3.543, 9.101, 8.865], [0.465, 9.31, 10.005], [4.219, 4.968, 6.095], [10.294, 6.489, 9.937], [3.267, 0.186, 9.136], [2.156, 7.398, 10.148], [2.166, 4.899, 10.612], [7.697, 0.242, 5.62], [9.508, 2.24, 11.03], [8.454, 5.959, 5.975], [6.276, 1.022, 11.62], [3.579, 4.346, 14.98], [4.416, 1.862, 13.859], [3.634, 6.554, 7.957], [2.22, 6.694, 5.793], [8.316, 2.267, 12.178], [1.938, 1.7, 6.708], [7.77, 4.581, 5.385], [6.352, 8.117, 5.879], [4.83, 7.526, 5.735], [7.94, 5.439, 9.968], [5.698, 10.49, 10.58], [8.303, 5.702, 12.765], [3.028, 2.708, 6.006], [8.896, 8.726, 8.669], [9.21, 5.691, 9.012], [8.655, 2.882, 6.902], [9.182, 2.025, 9.419], [6.934, 7.431, 11.472], [6.095, 4.952, 11.671], [10.294, 3.569, 11.282], [7.115, 1.482, 12.927], [7.491, 9.409, 8.263], [9.236, 10.458, 5.176], [0.541, 7.594, 7.693], [1.025, 10.326, 11.129], [6.641, 9.567, 5.147], [3.904, 3.24, 8.354], [10.012, 4.357, 8.725], [6.797, 9.834, 9.64], [6.643, 8.289, 7.462], [3.48, 7.515, 9.259], [7.434, 5.832, 11.42], [2.238, 0.56, 10.329], [7.672, 0.173, 7.254], [0.87, 6.363, 12.366], [0.144, 10.117, 7.461], [0.609, 8.67, 5.292], [5.844, 3.1, 6.591], [0.024, 8.908, 8.542], [0.727, 7.261, 6.093], [7.322, 1.73, 5.067], [1.209, 6.217, 10.77], [10.123, 3.83, 18.13], [4.68, 7.036, 10.259], [1.306, 0.767, 5.536], [0.179, 10.134, 5.831], [5.345, 7.742, 11.567], [0.671, 2.4, 7.509], [0.777, 2.522, 14.647], [3.73, 6.478, 6.36], [7.495, 7.1, 5.333], [4.661, 0.839, 9.682], [7.357, 3.101, 5.974], [2.83, 8.057, 18.73], [5.163, 2.018, 19.933], [7.754, 7.381, 23.162], [1.197, 3.898, 19.409], [10.546, 5.587, 20.042], [8.902, 2.132, 23.59], [5.686, 5.768, 19.889], [9.228, 3.883, 21.777], [7.588, 2.251, 19.37], [5.492, 9.121, 19.908], [3.652, 5.628, 23.588], [1.254, 3.879, 21.584], [1.215, 9.131, 23.543], [1.232, 0.537, 19.525], [0.49, 3.73, 16.242], [8.903, 9.13, 23.59], [9.133, 2.01, 18.149], [6.503, 3.884, 21.577], [2.294, 9.06, 17.029], [3.755, 2.032, 18.25], [1.13, 7.208, 19.407], [7.754, 3.882, 23.164], [3.658, 9.135, 23.586], [6.462, 9.133, 23.531], [5.094, 9.134, 22.057], [4.768, 5.137, 15.718], [10.346, 9.132, 22.068], [3.657, 2.132, 23.586], [10.377, 0.916, 11.548], [3.973, 3.882, 21.769], [7.852, 0.293, 17.659], [1.432, 9.383, 15.222], [0.266, 9.164, 19.904], [3.978, 7.382, 21.777], [10.415, 2.032, 19.91], [5.093, 2.134, 22.056], [7.757, 0.38, 23.163], [1.213, 2.133, 23.545], [10.345, 2.133, 22.069], [2.507, 3.88, 23.167], [6.492, 0.407, 19.342], [8.774, 7.197, 18.612], [9.226, 7.385, 21.772], [6.457, 5.632, 23.534], [2.507, 7.382, 23.168], [6.504, 7.38, 21.575], [1.256, 7.384, 21.583], [8.888, 8.881, 16.064], [3.977, 0.384, 21.77], [6.445, 7.541, 17.651], [2.068, 4.834, 15.342], [2.512, 0.381, 23.168], [4.508, 0.287, 14.286], [6.939, 7.697, 19.608], [4.691, 3.782, 18.175], [9.336, 2.368, 16.222], [1.977, 3.094, 17.524], [1.21, 5.636, 23.535], [2.488, 2.155, 19.81], [8.9, 5.634, 23.586], [5.091, 5.631, 22.059], [6.261, 3.833, 19.385], [6.461, 2.134, 23.53], [2.554, 0.276, 17.986], [2.259, 5.516, 18.959], [8.158, 6.122, 17.012], [7.999, 9.396, 19.643], [9.23, 0.382, 21.777], [1.256, 0.381, 21.588], [6.505, 0.381, 21.577], [9.314, 9.165, 18.028], [10.341, 5.635, 22.062], [3.181, 9.05, 13.799], [6.309, 9.618, 15.973], [10.068, 0.517, 14.787], [6.003, 2.44, 13.694], [7.417, 6.663, 15.234], [9.813, 5.457, 15.919], [7.306, 4.625, 17.864], [0.58, 8.031, 17.576], [4.277, 6.258, 17.808], [4.316, 3.679, 10.56], [10.437, 0.402, 17.899], [6.002, 5.554, 13.891], [5.235, 0.645, 17.737], [3.861, 4.66, 13.407], [3.557, 2.12, 12.516], [1.512, 3.797, 12.791], [9.71, 7.083, 14.138], [3.877, 8.42, 15.998], [1.45, 9.623, 12.492], [7.651, 0.344, 13.933]]}, "run_times": ["melt and quench of 2 cells with the learned potential PET-MAD, 64 runs (164 atoms): 3,180 to 7,196 s each on 4 vCPUs (AMD EPYC).", "r²SCAN relaxation in VASP, 128 runs (164 atoms): 1,221 to 12,076 s each on 16 vCPUs (AMD EPYC, Intel Xeon).", "HSE06 single point in VASP, 4 runs (164 atoms): 1,514 to 2,201 s each on 16 vCPUs (AMD EPYC)."]}